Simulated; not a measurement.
{"formula": "Nb4Cr2Al3C3", "space_group": "C2/c", "property": "orbital make-up of the electronic states", "method": {"name": "r²SCAN, with Löwdin's projections of the states", "program": "our DFT code", "known_error": "In our tests on 61 crystals, our DFT code and VASP agreed within 0.05 eV on a centre and 1 point on a share nine times in ten, but another choice of orbitals often changes a share by 10 to 60% of itself, and typically moves a centre by 0.1 eV, or by 0.3 for an early metal's d and 0.7 for a metal's p."}, "notes": ["Our DFT code projects the states on free atoms' orbitals, made orthogonal by Löwdin's method, and our own script averages over energy, so counts and shares are approximate.", "A shell's centre is the mean energy of the middle 80% of its filled states, over all its element's atoms, and its marks are the means around their 10% and 90% points. Its count includes its share of the bonds, so a formally empty shell has one too.", "Energies are from the Fermi level, and states are counted down to −17 eV. A shell may have gaps between its marks, so its centre is a mean and needn't be a level. Weight in a distant band can pull a mark far out, and the centre too.", "Densities of states are of both spins, and are converged to about 5%, except beside narrow peaks and in dips. Those at the Fermi level are averaged over about 0.1 eV, so beside a steep edge they take in its tail.", "The rest of the states lies in shells that aren't named, such as most elements' outer s, or in no orbital, as between the atoms. Most metals' empty p shells aren't projected on, so their neighbours' counts and shares take in part of that weight.", "The remaining notes are on the crystal's structure and ground state.", "r²SCAN puts the magnetic metals Cr, Fe and Co too low in energy beside many of their compounds, so one that has been made can seem unstable, most of all where that element is among its competing phases.", "r²SCAN can give a metal moments that are too large, or that the real one lacks, and can choose the wrong order."], "caution": "The crystal's structure or ground state is in some doubt; see the notes after the results.", "values": {"filled_shells": {"Nb 4d": {"electrons_per_atom": 4.2, "centre_eV": -3.26, "lower_mark_eV": null, "upper_mark_eV": -0.7}, "Cr 3d": {"electrons_per_atom": 5.0, "centre_eV": -2.39, "lower_mark_eV": -5.5, "upper_mark_eV": -0.5}, "Al 3p": {"electrons_per_atom": 2.2, "centre_eV": -3.23, "lower_mark_eV": -7.0, "upper_mark_eV": -1.3}, "C 2p": {"electrons_per_atom": 3.2, "centre_eV": -4.61, "lower_mark_eV": -6.1, "upper_mark_eV": -2.8}}, "states_at_the_fermi_level_per_eV_per_atom": 0.34, "mean_states_per_eV_per_atom_in_ranges_from_the_fermi_level": {"−1.5 to 0 eV": 0.46, "−0.3 to 0 eV": 0.37, "0 to 0.3 eV": 0.36, "0 to 1.5 eV": 0.52}, "shares_at_the_fermi_level_percent": {"Nb 4d": 47, "Cr 3d": 36, "Al 3p": 8, "C 2p": 5, "the rest": 4}, "states_at_the_fermi_level_per_eV_per_atom_of_its_element": {"Nb 4d": 0.49, "Cr 3d": 0.75, "Al 3p": 0.1, "C 2p": 0.071}}, "structure": {"cell": {"a": 9.176, "b": 5.28, "c": 13.798, "beta": 102.78}, "sites": [["Nb", "8f", 0.1137, 0.0852, 0.091], ["Nb", "8f", 0.2201, 0.0833, 0.409], ["Cr", "8f", 0.0541, 0.4168, 0.9159], ["Al", "4e", 0, 0.8901, 0.25], ["Al", "8f", 0.152, 0.4325, 0.2499], ["C", "4c", 0.25, 0.25, 0], ["C", "8f", 0.0814, 0.2556, 0.5001]], "relaxed_in": "r²SCAN", "starting_structure": "a calculated one from the Open Quantum Materials Database"}, "ground_state": {"method": "r²SCAN", "program": "our DFT code", "energy_above_hull_meV_per_atom": 115, "magnetic_order": "antiferromagnetic"}, "notes_on_the_results": {"notes": ["Part of Nb 4d lies far down, among the s bands, which pull its lower mark down to −7.8 eV, so that isn't given as a value.", "Within 1.5 eV of the Fermi level the density of states, per eV and atom and averaged over about 0.1 eV, is highest (0.71) at the upper end of that range. Within 1.5 eV of the Fermi level it is lowest (0.33) at +0.10 eV.", "The remaining notes are on the crystal's structure and ground state.", "In its magnetic order, a distortion shifts atoms by up to 0.01 Å, which is averaged out in the structure that is given."]}, "run_times": {"this_property": ["Our DFT code, r²SCAN single point with density of states (48 atoms, 84 k-points, 520-point k-mesh for the density of states, spin-polarised): 17 min on 16 vCPUs (Intel Xeon)."]}}